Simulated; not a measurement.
{"formula": "Pb4Zr3TiO12", "space_group": "Cm", "property": "Raman spectrum", "method": {"name": "harmonic modes at Γ, from force constants, Born charges and Raman tensors by perturbation theory in r²SCAN, with Placzek's formula for a powder's areas at 532 nm and 300 K, off resonance", "program": "The DFT code, with our own scripts for the modes, their symmetries and their areas", "known_error": "In our tests on 40 insulators, half of 110 measured Raman lines were met within 1.4%, and nine in ten within 7%; the line of largest area was the one that is measured strongest in 8 of 10 crystals (whose spectra we took from memory), and no efficiency was set against a measured one."}, "notes": ["Strongest means of largest area. Widths aren't calculated, and a narrow line may stand taller.", "Only a few kinds of bond are examined in naming a mode's motion, so it may also stretch others.", "Polar modes are given at their transverse frequencies, with only the Raman area that is scattered within about 15 cm⁻¹ of those. Their longitudinal and oblique waves scatter at other frequencies, and are left out of the lines, the total and the shares.", "The vibrations are calculated without spin–orbit coupling, which can shift them with such heavy atoms.", "Stability away from Γ wasn't calculated.", "The remaining notes are on the crystal's structure and ground state.", "In a wide-gap oxide of Ti, V, Nb, Ta, Mo or W, the gap in r²SCAN is typically 0 to 15% below the measured edge of absorption, by our tests.", "With spin–orbit coupling a gap in r²SCAN is usually too narrow, so it needn't be nearer the real one than the gap without."], "structure": {"cell": {"a": 11.717, "b": 11.62, "c": 4.187, "beta": 91.04}, "sites": [["Pb", "2a", 0, 0, 0], ["Pb", "2a", 0.4882, 0, 0.0007], ["Pb", "4b", 0.2388, 0.2431, 0.9941], ["Zr", "2a", 0.7169, 0, 0.5518], ["Zr", "4b", 0.4684, 0.2524, 0.5506], ["Ti", "2a", 0.2217, 0, 0.5313], ["O", "2a", 0.2031, 0, 0.1003], ["O", "2a", 0.697, 0, 0.0725], ["O", "4b", 0.0772, 0.3811, 0.5991], ["O", "4b", 0.085, 0.1171, 0.6028], ["O", "4b", 0.324, 0.1224, 0.5955], ["O", "4b", 0.3277, 0.3656, 0.5997], ["O", "4b", 0.4475, 0.2468, 0.0699]], "relaxed_in": "r²SCAN", "starting_structure": "a calculated one from the Open Quantum Materials Database"}, "values": {"lines_allowed_by_symmetry": 57, "strongest_line_cm-1": 147, "strongest_line_percent_of_area": 16, "strongest_line_efficiency_1e-9_per_cm_per_sr": 280, "total_efficiency_1e-9_per_cm_per_sr": 1800, "lines": [{"frequency_cm-1": 27, "symmetry": "A″", "area_percent_of_strongest": null, "kinetic_energy_and_motion": "Pb 91%"}, {"frequency_cm-1": 34, "symmetry": "A′", "area_percent_of_strongest": null, "kinetic_energy_and_motion": "Pb 92%"}, {"frequency_cm-1": 38, "symmetry": "A″", "area_percent_of_strongest": null, "kinetic_energy_and_motion": "Pb 87%"}, {"frequency_cm-1": 56, "symmetry": "A′", "area_percent_of_strongest": 2, "kinetic_energy_and_motion": "Pb 99%"}, {"frequency_cm-1": 69, "symmetry": "A′", "area_percent_of_strongest": "<1", "kinetic_energy_and_motion": "Pb 96%"}, {"frequency_cm-1": 70, "symmetry": "A″", "area_percent_of_strongest": 2, "kinetic_energy_and_motion": "Pb 84%"}, {"frequency_cm-1": 76, "symmetry": "A″", "area_percent_of_strongest": 4, "kinetic_energy_and_motion": "O 76%, Pb 21%"}, {"frequency_cm-1": 80, "symmetry": "A′", "area_percent_of_strongest": 14, "kinetic_energy_and_motion": "Pb 75%, O 15%"}, {"frequency_cm-1": 83, "symmetry": "A′", "area_percent_of_strongest": 26, "kinetic_energy_and_motion": "Pb 62%, O 23%"}, {"frequency_cm-1": 84, "symmetry": "A″", "area_percent_of_strongest": 35, "kinetic_energy_and_motion": "O 43%, Pb 37%, Zr 18%"}, {"frequency_cm-1": 90, "symmetry": "A′", "area_percent_of_strongest": 10, "kinetic_energy_and_motion": "Pb 72%"}, {"frequency_cm-1": 92, "symmetry": "A″", "area_percent_of_strongest": 2, "kinetic_energy_and_motion": "Pb 73%, Zr 17%"}, {"frequency_cm-1": 129, "symmetry": "A″", "area_percent_of_strongest": 4, "kinetic_energy_and_motion": "Zr 61%, O 29%"}, {"frequency_cm-1": 131, "symmetry": "A′", "area_percent_of_strongest": 8, "kinetic_energy_and_motion": "Zr 57%, O 29%"}, {"frequency_cm-1": 132, "symmetry": "A′", "area_percent_of_strongest": 8, "kinetic_energy_and_motion": "Zr 58%, O 20%, Pb 19%"}, {"frequency_cm-1": 133, "symmetry": "A″", "area_percent_of_strongest": 1, "kinetic_energy_and_motion": "Zr 51%, O 22%, Pb 22%"}, {"frequency_cm-1": 147, "symmetry": "A′", "area_percent_of_strongest": 100, "kinetic_energy_and_motion": "Zr 47%, Pb 33%, O 16%"}, {"frequency_cm-1": 171, "symmetry": "A′", "area_percent_of_strongest": 12, "kinetic_energy_and_motion": "O 36%, Zr 36%, Ti 25%"}, {"frequency_cm-1": 174, "symmetry": "A″", "area_percent_of_strongest": 1, "kinetic_energy_and_motion": "O 91%"}, {"frequency_cm-1": 197, "symmetry": "A′", "area_percent_of_strongest": 5, "kinetic_energy_and_motion": "O 76%, Zr 22%"}, {"frequency_cm-1": 199, "symmetry": "A″", "area_percent_of_strongest": 3, "kinetic_energy_and_motion": "O 72%, Zr 19%"}, {"frequency_cm-1": 213, "symmetry": "A″", "area_percent_of_strongest": 8, "kinetic_energy_and_motion": "O 51%, Zr 44%"}, {"frequency_cm-1": 221, "symmetry": "A″", "area_percent_of_strongest": 3, "kinetic_energy_and_motion": "O 81%"}, {"frequency_cm-1": 222, "symmetry": "A″", "area_percent_of_strongest": 9, "kinetic_energy_and_motion": "O 65%, Zr 28%"}, {"frequency_cm-1": 223, "symmetry": "A′", "area_percent_of_strongest": 8, "kinetic_energy_and_motion": "O 63%, Zr 31%"}, {"frequency_cm-1": 231, "symmetry": "A′", "area_percent_of_strongest": 21, "kinetic_energy_and_motion": "O 37%, Zr 36%, Ti 21%"}, {"frequency_cm-1": 237, "symmetry": "A″", "area_percent_of_strongest": 2, "kinetic_energy_and_motion": "O 84%"}, {"frequency_cm-1": 238, "symmetry": "A′", "area_percent_of_strongest": 6, "kinetic_energy_and_motion": "O 82%"}, {"frequency_cm-1": 251, "symmetry": "A′", "area_percent_of_strongest": 8, "kinetic_energy_and_motion": "O 67%, Zr 24%"}, {"frequency_cm-1": 265, "symmetry": "A″", "area_percent_of_strongest": 13, "kinetic_energy_and_motion": "O 62%, Zr 29%"}, {"frequency_cm-1": 265, "symmetry": "A′", "area_percent_of_strongest": 23, "kinetic_energy_and_motion": "O 75%, Zr 17%"}, {"frequency_cm-1": 274, "symmetry": "A′", "area_percent_of_strongest": 12, "kinetic_energy_and_motion": "O 91%"}, {"frequency_cm-1": 282, "symmetry": "A″", "area_percent_of_strongest": 6, "kinetic_energy_and_motion": "O 83%"}, {"frequency_cm-1": 286, "symmetry": "A′", "area_percent_of_strongest": 22, "kinetic_energy_and_motion": "O 93%"}, {"frequency_cm-1": 290, "symmetry": "A″", "area_percent_of_strongest": 14, "kinetic_energy_and_motion": "O 98%"}, {"frequency_cm-1": 294, "symmetry": "A″", "area_percent_of_strongest": 5, "kinetic_energy_and_motion": "O 90%"}, {"frequency_cm-1": 302, "symmetry": "A′", "area_percent_of_strongest": 18, "kinetic_energy_and_motion": "O 94%"}, {"frequency_cm-1": 312, "symmetry": "A″", "area_percent_of_strongest": 11, "kinetic_energy_and_motion": "O 97%"}, {"frequency_cm-1": 313, "symmetry": "A′", "area_percent_of_strongest": 5, "kinetic_energy_and_motion": "O 86%"}, {"frequency_cm-1": 331, "symmetry": "A′", "area_percent_of_strongest": 13, "kinetic_energy_and_motion": "O 62%, Ti 36%"}, {"frequency_cm-1": 337, "symmetry": "A″", "area_percent_of_strongest": 12, "kinetic_energy_and_motion": "O 60%, Ti 20%, Zr 16%"}, {"frequency_cm-1": 361, "symmetry": "A′", "area_percent_of_strongest": 5, "kinetic_energy_and_motion": "O 54%, Zr 27%, Ti 17%"}, {"frequency_cm-1": 430, "symmetry": "A′", "area_percent_of_strongest": 3, "kinetic_energy_and_motion": "O 99%"}, {"frequency_cm-1": 437, "symmetry": "A″", "area_percent_of_strongest": "<1", "kinetic_energy_and_motion": "O 78%, Zr 16%"}, {"frequency_cm-1": 448, "symmetry": "A′", "area_percent_of_strongest": 13, "kinetic_energy_and_motion": "O 70%, Ti 18%"}, {"frequency_cm-1": 473, "symmetry": "A″", "area_percent_of_strongest": 8, "kinetic_energy_and_motion": "O 96%; stretches Ti–O"}, {"frequency_cm-1": 480, "symmetry": "A′", "area_percent_of_strongest": 6, "kinetic_energy_and_motion": "O 95%; stretches Ti–O"}, {"frequency_cm-1": 512, "symmetry": "A′", "area_percent_of_strongest": 6, "kinetic_energy_and_motion": "O 95%"}, {"frequency_cm-1": 514, "symmetry": "A′", "area_percent_of_strongest": 4, "kinetic_energy_and_motion": "O 95%"}, {"frequency_cm-1": 515, "symmetry": "A″", "area_percent_of_strongest": 8, "kinetic_energy_and_motion": "O 95%"}, {"frequency_cm-1": 540, "symmetry": "A″", "area_percent_of_strongest": 4, "kinetic_energy_and_motion": "O 95%"}, {"frequency_cm-1": 567, "symmetry": "A′", "area_percent_of_strongest": 17, "kinetic_energy_and_motion": "O 95%"}, {"frequency_cm-1": 567, "symmetry": "A″", "area_percent_of_strongest": 6, "kinetic_energy_and_motion": "O 82%; stretches Ti–O"}, {"frequency_cm-1": 587, "symmetry": "A′", "area_percent_of_strongest": 62, "kinetic_energy_and_motion": "O 89%; stretches Ti–O"}, {"frequency_cm-1": 714, "symmetry": "A′", "area_percent_of_strongest": 25, "kinetic_energy_and_motion": "O 95%; stretches Ti–O"}, {"frequency_cm-1": 718, "symmetry": "A″", "area_percent_of_strongest": 9, "kinetic_energy_and_motion": "O 96%"}, {"frequency_cm-1": 779, "symmetry": "A′", "area_percent_of_strongest": "<1", "kinetic_energy_and_motion": "O 99%"}], "optical_modes_by_where_symmetry_allows_them": {"Raman and infrared": "31A′ + 26A″"}, "mean_electronic_permittivity": 5.6}, "ground_state": {"method": "r²SCAN", "program": "dft", "energy_above_hull_meV_per_atom": 34, "magnetic_order": "none"}, "notes_on_the_results": {"notes": ["Its lines under 50 cm⁻¹ aren't counted among the strongest, in the shares or in the efficiencies. They lie close to the laser's own line, and their areas go nearly as the inverse square of an unsure frequency. As calculated, and in percent of the strongest line above 50 cm⁻¹, those areas are 24 at 27, 4 at 34 and under 1 at 38 cm⁻¹.", "In the vibration at 147 cm⁻¹, with the largest move of an atom taken as 0.1 Å, the first-order changes of length include −0.02 to +0.02 Å for Zr–O (2.02 to 2.28 Å long, and changing most at 2.28) and −0.01 to +0.08 Å for Pb–O (2.38 to 2.82 Å long, and changing most at 2.46)."]}, "run_times": {"this_property": ["r²SCAN DFPT Γ-point phonons, permittivity and Born charges with their ground state (20 atoms, 40 k-points, further k-points of its own for the field's response): 85 s on 16 vCPUs (AMD EPYC).", "r²SCAN DFPT Raman tensors and χ⁽²⁾ with their ground state (20 atoms, 16 k-points, 45-point k-mesh for the density and further k-points of its own for the field's response): 2.4 min on 16 vCPUs (AMD EPYC).", "Together these used 62 vCPU-minutes."]}}